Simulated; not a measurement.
{"formula": "TaPd2Au6", "space_group": "C2/m", "property": "electric field gradients and quadrupole couplings", "method": {"name": "r²SCAN", "program": "our DFT code", "known_error": "These runs use's own PAW data, which differ from the ground state's."}, "notes": ["The gradients are for atoms at rest. Vzz is the tensor's principal value of largest size. A coupling is the size of eQVzz/h, for the isotope's tabulated quadrupole moment Q (Stone, IAEA, INDC(NDS)-0833, 2021). A site's number counts its element's sites in the structure's order.", "Spin–orbit coupling is left out, which can move the gradients at and beside Ta and Au. In our tests it moved some heavy elements' by next to nothing, and Bi's in Bi₂Se₃ by over half."], "caution": "Some of these results are doubtful; see the notes after them.", "structure": {"cell": {"a": 12.548, "b": 3.942, "c": 6.484, "beta": 108.92}, "sites": [["Ta", "2a", 0, 0, 0], ["Pd", "4i", 0.4501, 0, 0.6792], ["Au", "4i", 0.1089, 0, 0.6738], ["Au", "4i", 0.2176, 0, 0.3354], ["Au", "4i", 0.3387, 0, 0.9929]], "relaxed_in": "r²SCAN", "starting_structure": "a calculated one from the Alexandria database"}, "values": {"sites": {"Ta": {"Vzz_1e21_V_per_m2": -7.21, "asymmetry": 0.14, "isotope": "181Ta", "quadrupole_coupling_size_MHz": 552, "highest_NQR_line_MHz": 118}, "Pd": {"Vzz_1e21_V_per_m2": -4.86, "asymmetry": 0.52, "isotope": "105Pd", "quadrupole_coupling_size_MHz": 77.6, "highest_NQR_line_MHz": 22.2}, "Au1": {"Vzz_1e21_V_per_m2": 6.19, "asymmetry": 0.42, "Vzz_axis": "along its bonds to Au and Ta", "isotope": "197Au", "quadrupole_coupling_size_MHz": 81.8, "highest_NQR_line_MHz": 42.1}, "Au2": {"Vzz_1e21_V_per_m2": 4.39, "asymmetry": 0.67, "Vzz_axis": "along its bonds to Pd and Ta", "isotope": "197Au", "quadrupole_coupling_size_MHz": 58.1, "highest_NQR_line_MHz": 31.1}, "Au3": {"Vzz_1e21_V_per_m2": -9.41, "asymmetry": 0.8, "Vzz_axis": "at 41° to its shortest bond (to Pd)", "isotope": "197Au", "quadrupole_coupling_size_MHz": 124, "highest_NQR_line_MHz": 68.5}}}, "ground_state": {"method": "r²SCAN", "program": "our DFT code", "energy_above_hull_meV_per_atom": 53, "magnetic_order": "none"}, "notes_on_the_results": {"notes": ["By Löwdin's projections in our DFT code, Au1's d orbitals hold 9.71 electrons, and dxy + dx²−y² − (dxz + dyz)/2 − dz² is +0.06, with z along the axis of Vzz; Au2's d orbitals hold 9.71 electrons, and dxy + dx²−y² − (dxz + dyz)/2 − dz² is +0.05, with z along the axis of Vzz; Au3's d orbitals hold 9.65 electrons, and dxy + dx²−y² − (dxz + dyz)/2 − dz² is −0.06, with z along the axis of Vzz. These counts move charge from anions to cations, so they compare only between sites with like neighbours, and to about 0.03 electron. A positive imbalance makes Vzz more positive, but uneven p orbitals, which aren't counted, often outweigh it.", "The gradient at Pd is what is left of large parts that cancel. In our repeats of gradients over 0.3 × 10²¹ V/m² that passed our other checks, our DFT code's and VASP's sizes differed by over a quarter at 3 of 36 sites of Pd.", "The gradient at Au1, Au2 and Au3 is less sure than the known error says. Those of linear gold(I) were 11 to 38% too small, and those of square-planar gold(III) up to 1.9 mm/s off, most of all where the measured one is near zero.", "At Ta and Pd, a coarser mesh of k-points may change the gradient by up to a quarter, or by 0.04 × 10²¹ V/m² where it is small.", "Where the asymmetry is near 1, Vzz's sign and axis say little."]}, "run_times": {"this_property": ["Our DFT code, r²SCAN single point with electric field gradients (9 atoms, 3,087 k-points): 2.5 min on 16 vCPUs (Intel Xeon).", "Our DFT code, r²SCAN single point with electric field gradients on a coarser k-mesh as a check (9 atoms, 1,280 k-points): 2.3 min on 4 vCPUs (Intel Xeon).", "Our DFT code, r²SCAN single point (9 atoms, 640 k-points): 18 s on 16 vCPUs (AMD EPYC).", "Together these used 54 vCPU-minutes."]}}